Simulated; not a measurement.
{"formula": "Sc5Te8", "space_group": "C2/m", "property": "Bader charges", "method": {"name": "r²SCAN+rVV10, with Bader's analysis of the density", "program": "our DFT code", "known_error": "In our tests on over 100 crystals, our DFT code's and VASP's mean charges of an element differed by 0.01 e in the median, and by about 0.3 e at most, in perchlorates, where our DFT code's match a calculation with all the electrons."}, "notes": ["Sites are numbered by element in the order of the structure's list, and are given only where an element's atoms differ by 0.05 e or more.", "A Bader charge is not an oxidation state: in a salt it's usually smaller, and in an alloy it also counts how the atoms share the space.", "Our own script averages the atoms' charges, and gives any maximum of the density on a bond between two like atoms of a non-metal or metalloid to those atoms.", "Electrons between the atoms, as in an electride, count as an atom's unless the density has a maximum there.", "The values leave out spin–orbit coupling."], "values": {"mean_charges_e": {"Sc": 1.67, "Te": -1.04}, "charges_of_unlike_sites_e": {"Te1": -1.07, "Te2": -0.97, "Te3": -1.07}, "mean_basin_volumes_Å3": {"Sc": 11.7, "Te": 41.7}}, "structure": {"cell": {"a": 13.541, "b": 8.198, "c": 9.709, "beta": 133.4}, "sites": [["Sc", "2a", 0, 0, 0], ["Sc", "4h", 0, 0.263, 0.5], ["Sc", "4i", 0.2637, 0, 0.0094], ["Te", "4i", 0.0344, 0, 0.3295], ["Te", "4i", 0.4525, 0, 0.6658], ["Te", "8j", 0.2073, 0.2479, 0.1699]], "relaxed_in": "r²SCAN+rVV10", "starting_structure": "a calculated one from the Alexandria database"}, "ground_state": {"method": "r²SCAN+rVV10", "program": "our DFT code", "energy_above_hull_meV_per_atom": 29, "magnetic_order": "none"}, "run_times": {"this_property": ["Our DFT code, r²SCAN+rVV10 single point with Bader charges (13 atoms, 240 k-points): 25 s on 16 vCPUs (AMD EPYC)."]}}